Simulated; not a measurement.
{"formula": "Yb3Ag2Al7", "space_group": "R-3m", "property": "orbital make-up of the electronic states", "method": {"name": "r²SCAN, with Löwdin's projections of the states", "program": "our DFT code", "known_error": "In our tests on 61 crystals, our DFT code and VASP agreed within 0.05 eV on a centre and 1 point on a share nine times in ten, but another choice of orbitals often changes a share by 10 to 60% of itself, and typically moves a centre by 0.1 eV, or by 0.3 for an early metal's d and 0.7 for a metal's p."}, "notes": ["Our DFT code projects the states on free atoms' orbitals, made orthogonal by Löwdin's method, and our own script averages over energy, so counts and shares are approximate.", "A shell's centre is the mean energy of the middle 80% of its filled states, over all its element's atoms, and its marks are the means around their 10% and 90% points. Its count includes its share of the bonds, so a formally empty shell has one too.", "Energies are from the Fermi level, and states are counted down to −12 eV, or −17 for Yb 5d and Al 3p. A shell may have gaps between its marks, so its centre is a mean and needn't be a level. Weight in a distant band can pull a mark far out, and the centre too.", "Densities of states are of both spins, and are converged to about 5%, except beside narrow peaks and in dips. Those at the Fermi level are averaged over about 0.1 eV, so beside a steep edge they take in its tail.", "The rest of the states lies in shells that aren't named, such as most elements' outer s, or in no orbital, as between the atoms. Most metals' empty p shells aren't projected on, so their neighbours' counts and shares take in part of that weight.", "The d shell of Yb is wide enough to take in part of the neighbours' states, so its weight in the filled states and at the Fermi level can be too high.", "These states are calculated without spin–orbit coupling, which would split Yb 4f.", "The remaining notes are on the crystal's structure and ground state.", "r²SCAN binds trivalent Yb too weakly, by about 0.6 eV for each Yb atom beyond its usual error, and divalent YbCl₂ by 0.4, in our tests against measurement. It also puts Yb's filled 4f levels too high, which narrows the gap of a compound of divalent Yb or closes it."], "values": {"filled_shells": {"Yb 5d": {"electrons_per_atom": 2.0, "centre_eV": -2.83, "lower_mark_eV": -7.4, "upper_mark_eV": -0.4}, "Yb 4f": {"electrons_per_atom": 13.7, "centre_eV": -0.34, "lower_mark_eV": -0.5, "upper_mark_eV": -0.2}, "Ag 4d": {"electrons_per_atom": 9.7, "centre_eV": -5.85, "lower_mark_eV": -6.7, "upper_mark_eV": -4.7}, "Al 3p": {"electrons_per_atom": 2.2, "centre_eV": -3.23, "lower_mark_eV": -7.3, "upper_mark_eV": -0.7}}, "states_at_the_fermi_level_per_eV_per_atom": 0.63, "mean_states_per_eV_per_atom_in_ranges_from_the_fermi_level": {"−1.5 to 0 eV": 2.68, "−0.3 to 0 eV": null, "0 to 0.3 eV": 0.48, "0 to 1.5 eV": 0.34}, "shares_at_the_fermi_level_percent": {"Yb 4f": 43, "Al 3p": 25, "Yb 5d": 22, "Ag 4d": 1, "the rest": 8}, "states_at_the_fermi_level_per_eV_per_atom_of_its_element": {"Yb 5d": 0.56, "Yb 4f": 1.09, "Ag 4d": 0.045, "Al 3p": 0.28}}, "structure": {"cell": {"a": 5.52, "c": 26.418}, "sites": [["Yb", "3a", 0, 0, 0], ["Yb", "6c", 0, 0, 0.1435], ["Ag", "6c", 0, 0, 0.3353], ["Al", "3b", 0, 0, 0.5], ["Al", "18h", 0.1636, 0.8364, 0.2505]], "relaxed_in": "r²SCAN", "starting_structure": "a calculated one from the Alexandria database"}, "ground_state": {"method": "r²SCAN", "program": "our DFT code", "energy_above_hull_meV_per_atom": 0, "magnetic_order": "none"}, "notes_on_the_results": {"notes": ["No value is given for the mean density of states from −0.3 to 0 eV, since the k-mesh may be too coarse for it.", "Within 1.5 eV of the Fermi level the density of states, per eV and atom and averaged over about 0.1 eV, is highest (13.18) at −0.35 eV. It stays above half of that from −0.47 to −0.23 eV. Within 1.5 eV of the Fermi level it is lowest (0.25) at +1.25 eV."]}, "run_times": {"this_property": ["Our DFT code, r²SCAN single point with density of states (12 atoms, 8×8×8 k-mesh, 14×14×14 k-mesh for the density of states): 48 s on 16 vCPUs (Intel Xeon)."]}}